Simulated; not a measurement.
{"material": "amorphous Sn₅₁Al₃₀Ga₁₉ oxide", "nominal_atomic_percent": {"Al": 10.89, "Ga": 6.9, "O": 63.7, "Sn": 18.51}, "how_its_cells_were_made": "The learned potential PET-MAD-S 1.6 cooled 6 melts of about 101 atoms (starting temperature 3300 to 3800 K) at 74 to 84 K/ps, with its pressure corrected to DFT's, to 45% of their starting temperature, and then to 300 K in a few ps. VASP, in r²SCAN+rVV10 without spin, then relaxed each glass's atoms and volume at 0 K. Springs kept the hot anions from pairing. So fast a quench leaves more disorder than a real glass has, and the composition may really crystallise or unmix.", "cell": "Number 4 of 6. One cell's values scatter about the glass's.", "atoms_in_the_cell": {"Al": 11, "Ga": 7, "O": 65, "Sn": 19}, "structure": {"method": "A learned potential's quench, last relaxed in r²SCAN+rVV10 by our DFT code.", "cubic_cell_side_angstrom": 10.607, "positions_angstrom": {"Al": [[4.68, 4.19, 0.32], [4.84, 1.64, 1.82], [10.07, 0.0, 0.08], [10.06, 3.17, 0.34], [8.19, 6.37, 3.72], [6.95, 1.41, 4.01], [2.13, 1.81, 0.18], [4.94, 1.6, 9.2], [10.47, 2.15, 8.25], [10.5, 4.87, 8.29], [2.76, 3.61, 8.76]], "Ga": [[0.77, 4.02, 5.1], [8.37, 3.51, 5.34], [5.36, 4.5, 3.47], [5.37, 8.32, 8.73], [9.96, 6.12, 1.21], [2.86, 6.62, 9.66], [8.11, 8.62, 9.84]], "O": [[10.01, 2.82, 4.78], [4.57, 1.26, 7.41], [3.65, 3.81, 7.29], [3.08, 1.97, 9.33], [9.88, 9.54, 9.2], [5.09, 4.06, 5.21], [3.17, 4.79, 10.04], [7.39, 2.59, 6.58], [8.39, 5.35, 5.25], [2.81, 0.66, 5.6], [5.57, 9.45, 7.17], [9.26, 6.19, 8.19], [2.08, 8.82, 6.99], [4.19, 7.28, 3.19], [5.76, 5.57, 0.45], [10.34, 4.88, 10.4], [9.21, 7.45, 2.76], [1.49, 1.32, 3.08], [3.5, 2.59, 1.1], [3.09, 6.12, 5.58], [1.07, 3.46, 8.44], [7.22, 7.87, 8.39], [7.24, 3.18, 3.81], [1.07, 4.71, 3.37], [1.34, 6.21, 8.39], [5.75, 6.89, 6.1], [6.33, 8.67, 2.55], [9.28, 3.48, 8.03], [4.04, 1.87, 3.48], [3.72, 7.51, 0.56], [6.19, 8.46, 10.57], [1.66, 8.07, 9.98], [1.11, 7.42, 4.42], [5.37, 0.98, 0.19], [1.12, 2.97, 1.01], [6.4, 6.05, 3.26], [8.16, 10.22, 0.19], [6.62, 5.07, 7.64], [8.14, 3.41, 10.49], [8.7, 5.16, 2.3], [0.31, 0.98, 7.12], [0.38, 5.19, 6.39], [4.23, 6.84, 8.36], [10.12, 10.24, 1.88], [5.38, 3.34, 9.51], [0.16, 10.01, 4.49], [6.48, 1.05, 2.4], [1.0, 6.9, 1.81], [8.45, 0.68, 4.33], [2.39, 3.23, 4.89], [6.77, 1.36, 8.73], [2.08, 9.16, 2.51], [8.27, 10.02, 6.87], [3.97, 9.64, 9.21], [3.64, 4.79, 2.64], [7.72, 7.77, 4.95], [9.34, 2.38, 1.89], [10.17, 1.65, 9.92], [5.76, 1.03, 5.19], [4.1, 10.43, 1.85], [1.49, 0.18, 0.17], [10.3, 8.04, 6.88], [9.35, 7.45, 0.01], [5.66, 3.44, 1.82], [4.23, 9.33, 4.87]], "Sn": [[0.18, 8.58, 2.94], [10.1, 1.13, 3.37], [7.78, 6.66, 6.82], [3.64, 9.98, 6.96], [2.39, 6.34, 3.28], [4.03, 2.35, 5.67], [7.68, 3.53, 1.81], [5.44, 7.12, 1.53], [2.85, 9.35, 0.45], [3.03, 10.54, 3.67], [4.65, 5.44, 6.8], [1.46, 6.99, 6.35], [10.58, 7.69, 8.98], [10.14, 9.98, 6.4], [5.69, 8.03, 4.46], [2.31, 3.16, 2.77], [6.74, 0.59, 6.9], [7.29, 3.39, 8.6], [6.43, 10.15, 1.11]]}}, "density": {"method": "The volume that VASP's r²SCAN+rVV10 gave after the learned potential's quench.", "known_error": "It was 4% from the measured density (root mean square) in 45 oxide glasses and dense films.", "g_per_cm3": 5.68}, "thermal_conductivity": {"method": "Calculated by the harmonic theory of Allen and Feldman, in r²SCAN+rVV10 without spin, by our plane-wave PAW DFT code. That relaxed the cell's atoms again at its volume, to 0.003 eV/Å, and found its force constants by perturbation theory, at 500 eV and Γ. They were interpolated to 4×4×4 wavevectors, with the long-ranged forces of the Born charges. A mode's diffusivity sums its couplings to the others by the heat flux, and we gave that sum's delta function a Gaussian's standard deviation of 1.2 meV, which is four spacings of the lower half of the modes. The modes have Bose–Einstein statistics, and the structure is frozen at every temperature. Anharmonicity, the long free paths of sound waves, any electrons' heat and a film's interfaces are left out.", "known_error": "It usually reads low, and it failed its check on films. For about 55 bulk oxide glasses at room temperature, it gave a median 0.8 of the measured value, and 0.65 to 1.1 for eight in ten. About a quarter of those were measured as diffusivities, which we multiplied by our own heat capacities. For 19 oxide and nitride films the median was 0.8 too, but that range was 0.5 to 1.6, and it predicted the changes between one laboratory's films no better than assuming none. In–Zn and In–Ga–Zn oxides read 0.45 to 0.75, and no oxide of Hf or Zr could be checked. Other temperatures are nearly unchecked, and the cold values can be much lower still, as Si₃N₄'s was at 100 K.", "cautions": ["Some of these results are doubtful; see the notes after them."], "at_300_k_w_per_m_k": 0.907, "along_x_y_and_z_at_300_k_w_per_m_k": [0.908, 0.94, 0.872], "by_temperature_w_per_m_k": {"100 K": 0.44, "150 K": 0.62, "200 K": 0.75, "250 K": 0.841, "300 K": 0.907, "400 K": 0.988, "500 K": 1.03, "600 K": 1.06}, "notes_on_the_results": {"cautions": ["In this cell, some interpolated modes away from Γ are imaginary, and are left out."]}}, "dielectric_response": {"method": "Perturbation theory in r²SCAN+rVV10 by our DFT code, on a shifted 2×2×2 mesh, with the ions' part from the harmonic modes at Γ. One soft mode can dominate that part in a cell.", "known_error": "These weren't themselves checked against measurements. In 356 oxide cells both constants were a median 2% above those of a method in VASP, whose static constant erred by about 25% against measured oxides. That one was 1.6 to 1.8 times too high for five of nine films with much La or Zr, and only 0.4 to 0.6 of the four highest measured constants, those of Nb₂O₅, SrTa₂O₆, LaLuO₃ and a bismuth borate.", "electronic_dielectric_constant": 3.87, "static_dielectric_constant": 17.0, "mean_born_charges_e": {"Al": 2.98, "Ga": 3.02, "O": -2.02, "Sn": 4.07}}, "run_times": ["r²SCAN+rVV10 relaxation, perturbation theory with a field and Allen–Feldman sums in our DFT code (102 atoms): 469 s on 16 vCPUs (AMD EPYC)."]}